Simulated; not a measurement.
{"formula": "Ga4GeSe7", "space_group": "Pc", "property": "relaxed structure and formation energy", "method": {"name": "r²SCAN+rVV10", "program": "dft"}, "notes": ["A learned potential took the relaxation's first steps, and DFT finished it. No distortion of lower symmetry was looked for, except any that an order of spins or orbitals brings, so the crystal may be unstable against one.", "The hull is built from a list of measured and predicted phases of these elements, in the same method. Most of those were relaxed by a learned potential and then loosely by DFT, which in a few left the potential's cell as it was.", "A label such as Ga1 counts that element's sites, in the structure's order.", "The formation energy is relative to α-Ga, diamond Ge and trigonal Se.", "Our list of phases has no other structure of this formula, so none was compared.", "The gap in r²SCAN+rVV10 is typically 20 to 30% too narrow, by our tests."], "structure": {"cell": {"a": 7.518, "b": 6.708, "c": 13.027, "beta": 107.5}, "sites": [["Ga", "2a", 0, 0.0736, 0], ["Ga", "2a", 0.2557, 0.4226, 0.5081], ["Ga", "2a", 0.38, 0.2469, 0.2457], ["Ga", "2a", 0.5134, 0.0813, 0.0045], ["Ge", "2a", 0.8699, 0.3191, 0.2174], ["Se", "2a", 0.0972, 0.0465, 0.1953], ["Se", "2a", 0.2155, 0.2486, 0.9241], ["Se", "2a", 0.3642, 0.4154, 0.6967], ["Se", "2a", 0.4953, 0.2623, 0.4432], ["Se", "2a", 0.6185, 0.0487, 0.1997], ["Se", "2a", 0.7314, 0.2763, 0.9518], ["Se", "2a", 0.958, 0.2637, 0.4303]], "relaxed_in": "r²SCAN+rVV10", "before_relaxation": {"source": "a guess, made by putting other elements into another crystal's structure, and relaxing or resizing it with learned potentials", "space_group": "Pc", "cell": {"a": 7.565, "b": 6.778, "c": 13.134, "beta": 106.8}, "sites": [["Ga", "2a", 0, 0.0691, 0], ["Ga", "2a", 0.2545, 0.4256, 0.5064], ["Ga", "2a", 0.3764, 0.2463, 0.2429], ["Ga", "2a", 0.5125, 0.077, 0.004], ["Ge", "2a", 0.8673, 0.3086, 0.2189], ["Se", "2a", 0.0965, 0.0457, 0.1942], ["Se", "2a", 0.2171, 0.2444, 0.9253], ["Se", "2a", 0.3627, 0.42, 0.6933], ["Se", "2a", 0.4907, 0.263, 0.4395], ["Se", "2a", 0.6138, 0.0452, 0.198], ["Se", "2a", 0.7312, 0.266, 0.9501], ["Se", "2a", 0.9586, 0.2655, 0.4313]]}}, "values": {"formation_energy_eV_per_atom": -0.604, "energy_above_hull_meV_per_atom": 15, "cohesive_energy_eV_per_atom": 3.53, "band_gap_eV": 2.1, "gap_is_direct": false, "least_direct_gap_eV": 2.12, "density_g_per_cm3": 4.79, "volume_Å3_per_atom": 26.11, "magnetic_order": "none", "dimensions_of_bonding": 3, "is_polar": true, "nearest_neighbours_Å": {"Ga–Se": 2.34, "Ge–Se": 2.58}, "neighbours": {"Ga1, Ga2, Ga3 and Ga4": "4 Se at 2.34 to 2.46 Å [GaSe₄ tetrahedron, angles 103 to 119°]", "Ge": "3 Se (2 at 2.58 and 1 at 2.68 Å) [GeSe₃ trigonal pyramid]", "Se1, Se5 and Se7": "2 Ga at 2.41 to 2.45 Å and 1 Ge at 2.58 to 2.68 Å", "Se2 and Se4": "3 Ga at 2.43 to 2.46 Å", "Se3 and Se6": "2 Ga at 2.34 to 2.36 Å (103 to 104° apart)"}, "shortest_distances_of_other_pairs_Å": {"Ga–Ge": 3.6, "Ga–Ga": 3.68}, "lowest_mixture_of_other_formulas": [{"formula": "Ga2Se3", "space_group": "Cc", "share_of_atoms": 0.833, "formation_energy_eV_per_atom": -0.694, "structure_is_from": "the Materials Project"}, {"formula": "GeSe", "space_group": "R-3m", "share_of_atoms": 0.167, "formation_energy_eV_per_atom": -0.242, "structure_is_from": "Alexandria"}], "energy_above_that_mixture_meV_per_atom": 15}, "notes_on_the_results": {"notes": ["Through their 4 Se, Ga1 and Ga3 each share corners with 5 Ga (Ga–Se–Ga 100 to 108°) and 2 Ge. Through their 4 Se, Ga2 and Ga4 each share corners with 6 Ga (Ga–Se–Ga 100 to 108°) and 1 Ge. Through its 3 Se, Ge shares corners with 6 Ga.", "The GeSe in the mixture lies 29 meV per atom below a measured form, which is in space group Pnma (COD 1528768).", "The relaxed crystal is itself among the listed phases, one built by analogy with a form of Ga₄SnSe₇.", "No moments survive from a start with parallel spins.", "The band gap is indirect, from a point near k = (0.25, 0, −0.25) to Γ. At their nearest, the two edges' k-points lie 0.22 Å⁻¹ apart. The least direct gap lies at Γ. Here k is in the reciprocal axes of the conventional cell."], "on_the_method": {"known_error": "On compounds with a large volume per atom in our tests, it missed measured formation enthalpies by 0.06 eV per atom and volumes by 1.7% on average. Its competing phases and elements may have used any of our builds. Put on one zero, their energies agreed within 0.13 meV per atom in nine of ten, but about one magnetic run in fifty ended in another state."}}, "run_times": {"relaxation_and_ground_state": ["The learned potential PET-MAD, first guess at the structure, which DFT may not use (24 atoms): 14 s on 4 vCPUs (Intel Xeon).", "r²SCAN+rVV10 single point, 2 runs (24 atoms): 19 s (18 k-points, spin-polarised) and 30 s (72 k-points) on 16 vCPUs.", "r²SCAN+rVV10 relaxation (24 atoms, 18 k-points, 7 steps): 48 s on 16 vCPUs (AMD EPYC).", "r²SCAN+rVV10 single point with band energies, 2 runs (24 atoms, 18 k-points): 20 s (bands at 16 k-points) and 53 s (bands at 69 k-points) on 16 vCPUs (AMD EPYC).", "Together these used 46 vCPU-minutes."]}}